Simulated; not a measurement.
{"formula": "C10H21ClN2O", "space_group": "P2_1", "property": "orbital make-up of the electronic states", "method": {"name": "r²SCAN+rVV10, with Löwdin's projections of the states", "program": "our DFT code", "known_error": "In our tests on 61 crystals, our DFT code and VASP agreed within 0.05 eV on a centre and 1 point on a share nine times in ten, but another choice of orbitals often changes a share by 10 to 60% of itself, and typically moves a centre by 0.1 eV, or by 0.3 for an early metal's d and 0.7 for a metal's p."}, "notes": ["Our DFT code projects the states on free atoms' orbitals, made orthogonal by Löwdin's method, and our own script averages over energy, so counts and shares are approximate.", "A shell's centre is the mean energy of the middle 80% of its filled states, over all its element's atoms, and its marks are the means around their 10% and 90% points. Its count includes its share of the bonds, so a formally empty shell has one too.", "Energies are from the valence-band top, and states are counted down to −12 eV. A shell may have gaps between its marks, so its centre is a mean and needn't be a level. Weight in a distant band can pull a mark far out, and the centre too.", "The shares of the highest filled and the lowest empty state are means over any states that are degenerate with them. Those within 0.3 eV can differ, since a flatter band nearby can outweigh that state.", "The rest of the states lies in shells that aren't named, such as most elements' outer s, or in no orbital, as between the atoms.", "The remaining notes are on the crystal's structure and ground state.", "In a crystal of molecules, the gap in r²SCAN+rVV10 was typically 35 to 45% narrower than by G₀W₀ in our tests."], "caution": "Some of these results are doubtful; see the notes after them.", "values": {"filled_shells": {"C 2p": {"electrons_per_atom": 2.9, "centre_eV": -5.37, "lower_mark_eV": -8.5, "upper_mark_eV": -2.8}, "H 1s": {"electrons_per_atom": 0.6, "centre_eV": -5.61, "lower_mark_eV": -9.8, "upper_mark_eV": -3.5}, "O 2p": {"electrons_per_atom": 4.7, "centre_eV": -3.16, "lower_mark_eV": -6.8, "upper_mark_eV": -0.5}, "N 2p": {"electrons_per_atom": 3.3, "centre_eV": -6.5, "lower_mark_eV": -10.4, "upper_mark_eV": -1.5}, "Cl 3p": {"electrons_per_atom": 5.7, "centre_eV": -0.96, "lower_mark_eV": -1.4, "upper_mark_eV": -0.8}}, "shares_within_0.3_eV_of_the_valence_band_top_percent": {"C 2p": 52, "N 2p": 25, "O 2p": 16, "H 1s": 5, "the rest": 2}, "shares_within_0.3_eV_of_the_conduction_band_bottom_percent": {"C 2p": 57, "O 2p": 14, "N 2p": 13, "H 1s": 11, "the rest": 4}, "shares_of_the_highest_filled_state_percent": {"C 2p": 54, "N 2p": 24, "O 2p": 16, "H 1s": 4, "Cl 3p": 1, "the rest": 2}, "shares_of_the_lowest_empty_state_percent": {"C 2p": 57, "O 2p": 15, "N 2p": 14, "H 1s": 10, "the rest": 4}}, "structure": {"cell": {"a": 5.26, "b": 11.459, "c": 9.775, "beta": 102.81}, "sites": [["C", "2a", 0.0206, 0, 0.2876], ["C", "2a", 0.0498, 0.9105, 0.0618], ["C", "2a", 0.072, 0.5962, 0.5034], ["C", "2a", 0.0906, 0.8066, 0.8492], ["C", "2a", 0.1314, 0.4697, 0.8589], ["C", "2a", 0.1603, 0.0367, 0.5838], ["C", "2a", 0.2178, 0.6737, 0.442], ["C", "2a", 0.2486, 0.4544, 0.1666], ["C", "2a", 0.4157, 0.3134, 0.562], ["C", "2a", 0.4392, 0.7344, 0.5181], ["H", "2a", 0.0242, 0.2652, 0.2446], ["H", "2a", 0.0768, 0.9198, 0.3474], ["H", "2a", 0.1293, 0.9422, 0.5842], ["H", "2a", 0.1463, 0.8352, 0.1197], ["H", "2a", 0.118, 0.526, 0.177], ["H", "2a", 0.1956, 0.9719, 0.0407], ["H", "2a", 0.2006, 0.0467, 0.2817], ["H", "2a", 0.1562, 0.6872, 0.3299], ["H", "2a", 0.2083, 0.7434, 0.9189], ["H", "2a", 0.2017, 0.0696, 0.691], ["H", "2a", 0.215, 0.2975, 0.0519], ["H", "2a", 0.2177, 0.8733, 0.8214], ["H", "2a", 0.2134, 0.5491, 0.9131], ["H", "2a", 0.2065, 0.2985, 0.5257], ["H", "2a", 0.2934, 0.4114, 0.8528], ["H", "2a", 0.3323, 0.0512, 0.5405], ["H", "2a", 0.292, 0.6179, 0.6954], ["H", "2a", 0.3323, 0.4143, 0.2674], ["H", "2a", 0.4015, 0.4872, 0.118], ["H", "2a", 0.4691, 0.2988, 0.6751], ["H", "2a", 0.5475, 0.9047, 0.4599], ["O", "2a", 0.4785, 0.2254, 0.3512], ["N", "2a", 0.0932, 0.3636, 0.0765], ["N", "2a", 0.135, 0.5722, 0.6403], ["Cl", "2a", 0.3319, 0.1672, 0.9392]], "relaxed_in": "r²SCAN+rVV10", "starting_structure": "a measured one from the Crystallography Open Database"}, "ground_state": {"method": "r²SCAN+rVV10", "program": "our DFT code", "energy_above_hull_meV_per_atom": 116, "magnetic_order": "none"}, "notes_on_the_results": {"notes": ["What a shell has below the lowest energy that is counted, as in the 2s bands of N, O and F, is left out, so its count can be short. That limit may run through a band here, so the marks and centres of N 2p may depend on it.", "The remaining notes are on the crystal's structure and ground state.", "Its volume ends 5% smaller than in the measured structure from which it began. The calculation leaves out thermal and zero-point expansion."]}, "run_times": {"this_property": ["Our DFT code, r²SCAN+rVV10 single point with density of states (70 atoms, 45 k-points, 330-point k-mesh for the density of states): 2.4 min on 16 vCPUs (AMD EPYC)."]}}